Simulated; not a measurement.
{"formula": "ZrTiPd2Sn2", "space_group": "Pm", "property": "band gap under pressure", "method": {"name": "r²SCAN, from cells of slightly less and more volume with the shape and atoms relaxed, at 0 K", "program": "dft", "known_error": "In our tests of r²SCAN on nine mostly stiff crystals without moments, the gap's dE/d ln V was on average 1.0 eV from the measured one and its dE/dP 7 meV per GPa, though a soft crystal's error per GPa can be many times that."}, "notes": ["The slopes leave out spin–orbit coupling, which can change them.", "The remaining notes are on the crystal's structure and ground state.", "In an intermetallic compound, boride, carbide or silicide of a transition metal, the gap in r²SCAN can be too wide as well as too narrow."], "caution": "Some of these results are doubtful; see the notes after them.", "structure": {"cell": {"a": 8.863, "b": 4.433, "c": 13.293, "beta": 109.46}, "sites": [["Zr", "1a", 0, 0, 0], ["Zr", "1a", 0.2501, 0, 0.4984], ["Zr", "1a", 0.5012, 0, 0.0002], ["Zr", "1b", 0.1243, 0.5, 0.748], ["Ti", "1a", 0.7481, 0, 0.4969], ["Ti", "1b", 0.3759, 0.5, 0.25], ["Ti", "1b", 0.6244, 0.5, 0.7469], ["Ti", "1b", 0.875, 0.5, 0.2502], ["Pd", "1a", 0.1863, 0, 0.8739], ["Pd", "1a", 0.4399, 0, 0.3716], ["Pd", "1a", 0.6871, 0, 0.8702], ["Pd", "1a", 0.9329, 0, 0.3725], ["Pd", "1b", 0.0638, 0.5, 0.1298], ["Pd", "1b", 0.3177, 0.5, 0.6242], ["Pd", "1b", 0.5669, 0.5, 0.1295], ["Pd", "1b", 0.8066, 0.5, 0.6201], ["Sn", "1a", 0.1257, 0, 0.2511], ["Sn", "1a", 0.379, 0, 0.7489], ["Sn", "1a", 0.6263, 0, 0.2511], ["Sn", "1a", 0.8682, 0, 0.7438], ["Sn", "1b", 0.2523, 0.5, 0.0038], ["Sn", "1b", 0.5023, 0.5, 0.4955], ["Sn", "1b", 0.7501, 0.5, 0.9989], ["Sn", "1b", 0.9943, 0.5, 0.4963]], "relaxed_in": "r²SCAN", "starting_structure": "a calculated one from the Open Quantum Materials Database"}, "values": {"gap_slope_with_pressure_meV_per_GPa": 5.5, "gap_slope_with_log_volume_eV": -0.72, "least_direct_gap_slope_with_log_volume_eV": -0.67, "hydrostatic_bulk_modulus_GPa": 130}, "ground_state": {"method": "r²SCAN", "program": "dft", "energy_above_hull_meV_per_atom": 11, "band_gap_eV": 0.55, "band_gap_with_spin_orbit_eV": 0.52, "magnetic_order": "none"}, "notes_on_the_results": {"notes": ["With 2% less and more volume (steps of 0.02 in ln V), and the shape and atoms relaxed, the pressure changes by +2.71 and −2.47 GPa, which is a bulk modulus of 130 GPa. Each 1% of volume changes a by 0.33%, b by 0.33% and c by 0.34%, and the angles too.", "The r²SCAN gap changes by +14 meV when squeezed and by −14 meV when stretched, so dE/d ln V is −0.72 eV and dE/dP is 5.5 meV per GPa.", "The least direct gap changes by +13 meV when squeezed and by −13 meV when stretched, so its dE/d ln V is −0.67 eV and its dE/dP is 5.2 meV per GPa.", "A slope of under 1 eV in the volume is within the method's error, so even its sign is unsure."]}, "run_times": {"this_property": ["r²SCAN relaxation in a fixed cell, 7 runs (24 atoms, 72 k-points): from 38 s (1 step) to 1.9 min (4 steps) on 16 vCPUs, summing to 8.7 min.", "r²SCAN single point with band energies, 3 runs (24 atoms, 48 k-points, bands at 30 k-points): 31 to 45 s each on 16 vCPUs (Intel Xeon), summing to 2.0 min.", "Together these used 2.8 vCPU-hours."]}}